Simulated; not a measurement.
{"formula": "Ba2Au2AsP", "space_group": "P-6m2", "property": "electric field gradients and quadrupole couplings", "method": {"name": "r²SCAN+rVV10", "program": "dft", "known_error": "These runs use's own PAW data, which differ from the ground state's."}, "notes": ["The gradients are for atoms at rest. Vzz is the tensor's principal value of largest size. A coupling is the size of eQVzz/h, for the isotope's tabulated quadrupole moment Q (Stone, IAEA, INDC(NDS)-0833, 2021). A site's number counts its element's sites in the structure's order.", "Spin–orbit coupling is left out, which can move the gradients at and beside Au. In our tests it moved some heavy elements' by next to nothing, and Bi's in Bi₂Se₃ by over half."], "caution": "Some of these results are doubtful; see the notes after them.", "values": {"sites": {"Ba": {"Vzz_1e21_V_per_m2": -3.78, "asymmetry": 0.0, "isotope": "137Ba", "quadrupole_coupling_size_MHz": 21.6, "highest_NQR_line_MHz": 10.8}, "Au1": {"Vzz_1e21_V_per_m2": 52.0, "asymmetry": 0.0, "Vzz_axis": "along c", "isotope": "197Au", "quadrupole_coupling_size_MHz": 688, "highest_NQR_line_MHz": 344}, "Au2": {"Vzz_1e21_V_per_m2": 52.1, "asymmetry": 0.0, "Vzz_axis": "along c", "isotope": "197Au", "quadrupole_coupling_size_MHz": 689, "highest_NQR_line_MHz": 345}, "As": {"Vzz_1e21_V_per_m2": -16.7, "asymmetry": 0.0, "isotope": "75As", "quadrupole_coupling_size_MHz": 126, "highest_NQR_line_MHz": 62.8}, "P": {"Vzz_1e21_V_per_m2": -8.51, "asymmetry": 0.0}}}, "structure": {"cell": {"a": 4.488, "c": 9.024}, "sites": [["Ba", "2g", 0, 0, 0.2458], ["Au", "1c", "1/3", "2/3", 0], ["Au", "1f", "2/3", "1/3", 0.5], ["As", "1d", "1/3", "2/3", 0.5], ["P", "1e", "2/3", "1/3", 0]], "relaxed_in": "r²SCAN+rVV10", "starting_structure": "a calculated one from the Open Quantum Materials Database"}, "ground_state": {"method": "r²SCAN+rVV10", "program": "dft", "energy_above_hull_meV_per_atom": 6, "magnetic_order": "none"}, "notes_on_the_results": {"notes": ["By Löwdin's projections in the DFT code, Au1's d orbitals hold 9.63 electrons, and dxy + dx²−y² − (dxz + dyz)/2 − dz² is −0.03, with z along the axis of Vzz; Au2's d orbitals hold 9.64 electrons, and dxy + dx²−y² − (dxz + dyz)/2 − dz² is −0.04, with z along the axis of Vzz. These counts move charge from anions to cations, so they compare only between sites with like neighbours, and to about 0.03 electron. A positive imbalance makes Vzz more positive, but uneven p orbitals, which aren't counted, often outweigh it.", "The gradient at Au1 and Au2 is less sure than the known error says. Those of linear gold(I) were 11 to 38% too small, and those of square-planar gold(III) up to 1.9 mm/s off, most of all where the measured one is near zero.", "At Ba, As and P, a coarser mesh of k-points may change the gradient by up to a quarter, or by 0.04 × 10²¹ V/m² where it is small.", "The remaining notes are on the crystal's structure and ground state.", "The ground state's bands, in r²SCAN+rVV10, touch or overlap only slightly, and that functional can close a real gap."]}, "run_times": {"this_property": ["r²SCAN+rVV10 single point with electric field gradients (6 atoms, 2,916 k-points): 42 s on 4 vCPUs (Intel Xeon).", "r²SCAN+rVV10 single point with electric field gradients on a coarser k-mesh as a check (6 atoms, 1,372 k-points): 45 s on 4 vCPUs (Intel Xeon).", "r²SCAN+rVV10 single point (6 atoms, 324 k-points): 15 s on 4 vCPUs (AMD EPYC).", "Together these used 6.8 vCPU-minutes."]}}